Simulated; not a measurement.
{"formula": "Bi2Ge2Te5", "space_group": "P-3m1", "property": "relaxed structure and formation energy", "method": {"name": "r²SCAN+rVV10", "program": "dft", "known_error": "On layered crystals in our tests, it missed measured formation enthalpies by 0.08 eV per atom and volumes by 1.9% on average. Its competing phases and elements may have used any of our builds. Put on one zero, their energies agreed within 0.13 meV per atom in nine of ten, but about one magnetic run in fifty ended in another state."}, "notes": ["A learned potential took the relaxation's first steps, and DFT finished it. No distortion of lower symmetry was looked for, except any that an order of spins or orbitals brings, so the crystal may be unstable against one.", "The values with spin–orbit coupling rest on a further run, with no atom moved. All the others leave it out. In our tests on four compounds of Pb, formation energies lay 0.12 eV per atom below measured enthalpies on average without the coupling, and 0.03 below with it.", "The hull is built from a list of measured and predicted phases of these elements, in the same method. Most of those were relaxed by a learned potential and then loosely by DFT, which in a few left the potential's cell as it was.", "Without spin–orbit coupling, which lowers free atoms of Tl, Pb, Bi and Po, the cohesive energy is too high.", "A label such as Te1 counts that element's sites, in the structure's order.", "The formation energy is relative to rhombohedral Bi, diamond Ge and trigonal Te."], "caution": "Some of these results are doubtful; see the notes after them.", "structure": {"cell": {"a": 4.267, "c": 17.885}, "sites": [["Bi", "2d", "1/3", "2/3", 0.1177], ["Ge", "2c", 0, 0, 0.3391], ["Te", "1a", 0, 0, 0], ["Te", "2d", "1/3", "2/3", 0.4161], ["Te", "2d", "1/3", "2/3", 0.7822]], "relaxed_in": "r²SCAN+rVV10", "before_relaxation": {"source": "a calculated one from the Alexandria database", "space_group": "P-3m1", "cell": {"a": 4.32, "c": 18.08}, "sites": [["Bi", "2d", "1/3", "2/3", 0.1167], ["Ge", "2c", 0, 0, 0.3384], ["Te", "1a", 0, 0, 0], ["Te", "2d", "1/3", "2/3", 0.4155], ["Te", "2d", "1/3", "2/3", 0.7835]]}}, "values": {"formation_energy_eV_per_atom": -0.136, "energy_above_hull_meV_per_atom": 54, "cohesive_energy_eV_per_atom": 3.0, "band_gap_eV": 0.0, "states_at_fermi_level_per_eV_per_atom": 0.06, "unenhanced_sommerfeld_coefficient_mJ_per_K2_per_mol_of_atoms": 0.14, "density_g_per_cm3": 7.07, "volume_Å3_per_atom": 31.34, "magnetic_order": "none", "formation_energy_with_spin_orbit_eV_per_atom": -0.102, "band_gap_with_spin_orbit_eV": 0.0, "states_at_fermi_level_with_spin_orbit_per_eV_per_atom": 0.05, "dimensions_of_bonding": 2, "is_polar": false, "nearest_neighbours_Å": {"Ge–Te": 2.82, "Bi–Te": 3.05}, "neighbours": {"Bi": "6 Te (3 at 3.05 and 3 at 3.24 Å) [BiTe₆ octahedron, angles 82 to 94°]", "Ge": "6 Te (3 at 2.82 and 3 at 3.28 Å)", "Te1": "6 Bi at 3.24 Å", "Te2": "3 Ge at 2.82 Å", "Te3": "3 Bi at 3.05 Å and 3 Ge at 3.28 Å"}, "lowest_mixture_of_other_formulas": [{"formula": "BiGeTe3", "space_group": "P-31m", "share_of_atoms": 0.741, "formation_energy_eV_per_atom": -0.189, "structure_is_by_analogy": true}, {"formula": "Bi2Te3", "space_group": "R-3m", "share_of_atoms": 0.185, "formation_energy_eV_per_atom": -0.268, "structure_is_from": "the Materials Project"}, {"formula": "Ge", "share_of_atoms": 0.074}], "energy_above_that_mixture_meV_per_atom": 54}, "measured": ["Measured: density 7.17 g/cm³ (trigonal, 293 K, calculated from lattice parameters).", "Measured: density 7.28 g/cm³ (trigonal, 87 K, calculated from lattice parameters).", "Measured: density 7.244 g/cm³ (trigonal, calculated from lattice parameters).", "Measured: formation enthalpy -210 kJ/mol (powder, 298 K, EMF of concentration cells).", "Measured: formation enthalpy -210 kJ/mol, or -0.2418 eV/atom (powder, 298 K, EMF of concentration cells)."], "notes_on_the_results": {"notes": ["The states at the Fermi level are averaged over about 0.1 eV. Its bands overlap so little that this average may be what gives it most of them, so they and the Sommerfeld coefficient are only rough.", "Through its 6 Te, Bi shares edges with 9 Bi and 3 Ge, and corners with 3 Bi (Bi–Te–Bi 180°) and 3 Ge. Through its 6 Te, Ge shares edges with 3 Bi and 6 Ge, and corners with 3 Bi.", "The strongest bonds, judged by their lengths, form layers, and the shortest contact between those is Te–Te at 3.88 Å.", "Another structure of this formula, one from the Materials Project in space group P-3m1 too but with its atoms arranged differently, lies 18 meV per atom below the crystal. That structure has a formation energy of −0.154 eV per atom and 31.2 Å³ per atom, and is listed with 9 atoms in its primitive cell. On its own mesh of k-points, that structure's gap is 0.8 eV in r²SCAN+rVV10 (a full calculation, which looks between those k-points, may find it up to 1 eV narrower, or closed).", "No moments survive from a start with parallel spins.", "It has no gap, as the valence and conduction bands overlap, by at least 0.07 eV.", "With spin–orbit coupling it has no gap, as the valence and conduction bands touch. Without it there is none, as they overlap by at least 0.07 eV.", "Its bands, in r²SCAN+rVV10, touch or overlap only slightly, and that functional can close a real gap."]}, "run_times": {"relaxation_and_ground_state": ["The learned potential PET-MAD, first guess at the structure, which DFT may not use (9 atoms): 11 s on 4 vCPUs (AMD EPYC).", "r²SCAN+rVV10 single point, 3 runs (9 atoms): from 7 s (144 k-points, light settings) to 12 s (144 k-points, spin-polarised, light settings) on 4 vCPUs (AMD EPYC), summing to 29 s.", "r²SCAN+rVV10 relaxation, 2 runs (9 atoms): 9 s (441 k-points, 2 steps) and 15 s (162 k-points, 8 steps) on 16 vCPUs (AMD EPYC).", "r²SCAN+rVV10 single point with band energies, 4 runs (9 atoms, 225 k-points): from 10 s (bands at 54 k-points) to 22 s (bands at 310 k-points) on 16 vCPUs (AMD EPYC), summing to 54 s.", "r²SCAN+rVV10 single point with density of states (9 atoms, 98 k-points, 784-point k-mesh for the density of states): 16 s on 16 vCPUs (AMD EPYC).", "r²SCAN+rVV10+SOC single point with density of states (9 atoms, 98 k-points, 784-point k-mesh for the density of states): 2.1 min on 16 vCPUs (AMD EPYC).", "r²SCAN+rVV10+SOC single point with band energies, 2 runs (9 atoms, 98 k-points): 12 s (bands at 11 k-points) and 19 s (with a search for the band edges over many further k-points) on 16 vCPUs (AMD EPYC).", "Together these used 69 vCPU-minutes."]}}